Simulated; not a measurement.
{"formula": "AgAu8Ga2", "space_group": "C2/m", "property": "optical response and colour of a metal", "method": {"name": "r²SCAN", "program": "dft", "known_error": "In our tests on 21 metals, its reflectance near 633 nm missed the measured one by 4 percentage points in the median, but by 19 to 28 in copper, TiN and AuAl₂, and in an earlier test by 38 in VN."}, "notes": ["The spectrum is that of independent particles, without local fields or spin–orbit coupling. The free electrons' damping isn't calculated, but taken as 0.1 eV. The transitions between bands are smeared by 0.1 eV, and their lifetimes, which would smooth peaks and dips, are left out.", "A reflectance is a flat surface's at normal incidence, and the colour is that of its mirror reflection in daylight. They and ε are means over polarisations. The film is free-standing and has that mean ε, and the sunlight is AM1.5G. The sphere is far smaller than the wavelength, and a value for a range is a mean over photon energy.", "r²SCAN puts the filled d bands of Au too high, so any transitions from them begin too low, in a true metal by some tenths of an eV.", "The lowest plasmon is taken as the first energy at which ε₁ rises through zero with an ε₂ under 2, or under 5 if that zero is sharp."], "values": {"unscreened_plasma_energy_of_free_electrons_eV": 5.76, "least_unscreened_plasma_energy_over_polarisations_eV": 5.09, "polarisation_of_plasmon_and_onset": "in the direction in which the crystal conducts best", "lowest_plasmon_eV": null, "interband_onset_eV": null, "reflectance_percent": {"450 nm": 61, "550 nm": 75, "633 nm": 79, "650 nm": 79}, "permittivity_at_633_nm": {"ε1": -19, "ε2": 13}, "interband_ε2": {"0.5 eV": 133, "0.75 eV": 101, "1 eV": 59, "1.25 eV": 35, "1.5 eV": 23, "2 eV": 12, "3 eV": 7.1, "5 eV": 5.0}, "plasmonic_quality_−ε1/ε2_at_633_nm": 1.5, "colour_CIELAB": {"L*": 89, "a*": -1, "b*": 11, "C*": 11}, "sunlight_absorbed_by_an_opaque_piece_percent": 23, "daylight_through_a_10_nm_film_percent": 31, "width_of_hyperbolic_range_eV": 0.0, "absorption_of_a_small_sphere_in_water_um2_per_um3": {"400 to 700 nm": 22, "700 to 1350 nm": 2.3}, "mean_interband_ε2_from_800_to_2500_nm": 66}, "structure": {"cell": {"a": 15.283, "b": 4.023, "c": 6.655, "beta": 110.98}, "sites": [["Ag", "2a", 0, 0, 0], ["Au", "4i", 0.0942, 0, 0.464], ["Au", "4i", 0.1766, 0, 0.9386], ["Au", "4i", 0.3422, 0, 0.7597], ["Au", "4i", 0.4584, 0, 0.2585], ["Ga", "4i", 0.2927, 0, 0.3349]], "relaxed_in": "r²SCAN", "starting_structure": "a calculated one from the Alexandria database"}, "ground_state": {"method": "r²SCAN", "program": "dft", "energy_above_hull_meV_per_atom": 32, "magnetic_order": "none"}, "notes_on_the_results": {"notes": ["The free electrons' plasma energy is 5.76 eV (6.7 along b, 5.4 at 30° from c and 5.1 at 51° from a). The plasmon is given for light polarised in the direction in which the crystal conducts best. That polarisation's ε₁ first rises through zero at 5.54 eV, but with an ε₂ of 4.8 that is too damped to count as a plasmon. With such a loss a zero counts only if its width is under a fifth of its energy, and this one's width is more than that energy. That polarisation has no plasmon up to 22 eV.", "For light polarised in the direction in which the crystal conducts best, the ε₂ of the transitions between bands is already over 1 at 0.3 eV, the lowest energy that is looked at, so no onset is given.", "At 633 nm, depending on the polarisation, the reflectance runs from 77 to 80%, a contrast of 3 points.", "The absorption of a small sphere of it in water has no strong, clear peak between 0.5 and 5 eV, but rises to 80 μm² per μm³ by 5 eV. The sphere's plasmon needs ε₁ near −3.5 and a small ε₂.", "From 6.23 eV to 6.93 eV, ε₁ is negative for one polarisation and positive for another, and that is the widest of several such stretches. But to count as hyperbolic it has to be larger in size than ε₂ in both, and no such range is 0.05 eV wide. Within that stretch it comes nearest at 6.51 eV, where ε is −0.14 + 4.8i at 9° from c and 0.14 + 4.8i nearly perpendicular to the bc plane."]}, "run_times": {"this_property": ["r²SCAN single point with independent-particle optics (11 atoms, 405 k-points, 157 bands, k·p interpolation between the k-points): 1.7 min on 16 vCPUs (AMD EPYC)."]}}